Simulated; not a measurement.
{"formula": "Ba2PrRuO6", "space_group": "C2/m", "property": "altermagnetism and spin splitting", "method": {"name": "r²SCAN", "program": "our DFT code", "known_error": "Its classing of a given order agreed with a second analysis for all 137 antiferromagnets in our tests, so it is as sure as the calculated order and structure."}, "notes": ["These values belong to the calculated collinear order, which may well not be the real one, and another order would have others.", "The class leaves out the moments of the 4f electrons that are held in the core, and so holds only while those have no order of their own.", "The remaining notes are on the crystal's structure and ground state.", "Pr is calculated as trivalent, with its 4f electrons held in the core, so their moment and levels are left out. Its PAW file is pslibrary's, regenerated with an added f projector that was set by agreement with VASP.", "Pr's filled 4f level can really lie above the anions' bands, and narrow the gap greatly.", "r²SCAN can choose the wrong magnetic order, or give one to a crystal that really has none."], "caution": "The crystal's structure or ground state is in some doubt; see the notes after the results.", "structure": {"cell": {"a": 10.426, "b": 6.018, "c": 6.074, "beta": 125.27}, "sites": [["Ba", "4i", 0.2482, 0, 0.7453], ["Pr", "2a", 0, 0, 0], ["Ru", "2d", 0, 0.5, 0.5], ["O", "4i", 0.273, 0, 0.2243], ["O", "8j", 0.0258, 0.2707, 0.2998]], "relaxed_in": "r²SCAN", "starting_structure": "a calculated one from the Materials Project"}, "values": {"is_altermagnet_without_4f_moments": false, "largest_spin_moment_within_a_sphere_without_4f_moments_μB": 1.6}, "ground_state": {"method": "r²SCAN", "program": "our DFT code", "energy_above_hull_meV_per_atom": 0, "magnetic_order_without_4f_moments": "antiferromagnetic"}, "notes_on_the_results": {"notes": ["In the calculated order, spins are opposed in 2/3 of the Ru–Ru pairs at 6.02 Å and in all at 6.05 Å. The real crystal's pattern can be another.", "It isn't an altermagnet, since a translation takes one spin's atoms to the other's, which makes the two spins' bands the same at every k-point. None of the orders that were searched is one.", "The remaining notes are on the crystal's structure and ground state.", "The crystal's relaxation began in space group P2_1/c with 20 atoms in the primitive cell, and ended within 0.03 Å of the higher symmetry of space group C2/m.", "Without a U, the gap in r²SCAN of a compound with moments on an open d shell can be several times too narrow.", "The ground state leaves out spin–orbit coupling, which is strong on Ru, and can change or remove the moments, and with them the order and any gap."]}}